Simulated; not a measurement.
{"formula": "Mg5PdPt4", "space_group": "P4/mmm", "property": "Bader charges", "method": {"name": "r²SCAN, with Bader's analysis of the density", "program": "our DFT code", "known_error": "In our tests on over 100 crystals, our DFT code's and VASP's mean charges of an element differed by 0.01 e in the median, and by about 0.3 e at most, in perchlorates, where our DFT code's match a calculation with all the electrons."}, "notes": ["A Bader charge is not an oxidation state: in a salt it's usually smaller, and in an alloy it also counts how the atoms share the space.", "Our own script averages the atoms' charges, and gives any maximum of the density on a bond between two like atoms of a non-metal or metalloid to those atoms.", "Electrons between the atoms, as in an electride, count as an atom's unless the density has a maximum there.", "The values leave out spin–orbit coupling."], "structure": {"cell": {"a": 2.997, "c": 17.231}, "sites": [["Mg", "1a", 0, 0, 0], ["Mg", "2g", 0, 0, 0.2], ["Mg", "2g", 0, 0, 0.3993], ["Pd", "1d", 0.5, 0.5, 0.5], ["Pt", "2h", 0.5, 0.5, 0.1002], ["Pt", "2h", 0.5, 0.5, 0.3006]], "relaxed_in": "r²SCAN", "starting_structure": "a calculated one from the Alexandria database"}, "values": {"mean_charges_e": {"Mg": 1.62, "Pd": -1.46, "Pt": -1.66}, "mean_basin_volumes_Å3": {"Mg": 5.2, "Pd": 24.8, "Pt": 26.0}}, "ground_state": {"method": "r²SCAN", "program": "our DFT code", "energy_above_hull_meV_per_atom": 4, "magnetic_order": "none"}, "run_times": {"this_property": ["Our DFT code, r²SCAN single point with Bader charges (10 atoms, 576 k-points): 23 s on 4 vCPUs (AMD EPYC)."]}}